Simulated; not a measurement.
{"formula": "Ba5Nb3TaO15", "space_group": "P-3m1", "property": "random alloy", "of": {"alloy": "Ba5(Nb1-xTax)4O15", "x": 0.25}, "method": {"name": "r²SCAN on a special quasirandom cell of 96 atoms, at 0 K and without the entropy of mixing; the gap is HSE06's without spin–orbit coupling, self-consistent on one k-point, plus what a dense mesh adds in the end members, and with degenerate band edges averaged", "program": "The DFT code, and icet 4.0 for the arrangement"}, "notes": ["In our tests two codes' mixing energies differed by up to 1.3 meV per atom, which here would be 0.04 eV in the interaction parameter.", "The cell holds only 4 Ta atoms, so it is a rough stand-in for a random alloy, above all for the bowing.", "The distances are means over each shared site's 3 or 6 nearest atoms.", "Ta is spread evenly over 2 kinds of site, though real atoms may prefer one.", "The formation energy is relative to bcc Ba, bcc Nb, bcc Ta and O₂ molecules."], "caution": "Some of these results are doubtful; see the notes after them.", "structure": {"cell": {"a": 5.808, "c": 11.828}, "sites": [["Ba", "1a", 0, 0, 0], ["Ba", "2d", "1/3", "2/3", 0.2091], ["Ba", "2d", "1/3", "2/3", 0.5701], [{"Nb": 0.75, "Ta": 0.25}, "2c", 0, 0, 0.3161], [{"Nb": 0.75, "Ta": 0.25}, "2d", "1/3", "2/3", 0.8952], ["O", "3e", 0.5, 0, 0], ["O", "6i", 0.1634, 0.8366, 0.3868], ["O", "6i", 0.1695, 0.8305, 0.8084]], "relaxed_in": "r²SCAN", "starting_structure": "one between the relaxed Ba5Nb4O15 and Ba5Ta4O15, both begun in the structure of Ba5Nb4O15, which is a measured one from the Crystallography Open Database"}, "values": {"band_gap_eV": 4.18, "band_gap_with_spin_orbit_eV": 4.16, "gap_type": null, "valence_top_at": "A", "conduction_bottom_at": "Γ", "least_direct_gap_eV": 4.21, "bowing_at_this_x_eV": 0.33, "bowing_with_spin_orbit_eV": 0.24, "end_members_gaps_in_this_structure_eV": {"Ba5Nb4O15": 4.14, "Ba5Ta4O15": 4.55}, "mixing_energy_meV_per_atom": -0.3, "interaction_parameter_eV_per_shared_site": -0.009, "formation_energy_eV_per_atom": -3.237, "density_g_per_cm3": 6.66, "volume_Å3_per_atom": 14.4, "volume_above_vegards_law_percent": 0.0, "mean_nearest_neighbour_distances_Å": {"Nb–O": 1.96, "Ta–O": 1.96}}, "ground_state": {"method": "r²SCAN", "program": "dft", "energy_above_hull_meV_per_atom": 4}, "notes_on_the_results": {"notes": ["The direct and indirect gaps are too close to tell which is the smaller.", "The gap with spin–orbit coupling is HSE06's, less the 0.02 eV that the coupling takes from r²SCAN's gap in this cell.", "Among measured and predicted phases the hull is of Ba5Nb4O15 (P-3m1) and Ba5Ta2Nb2O15 (P-3m1), and lies 4 meV per atom below the end members in this structure, from which the mixing energy is taken.", "The structure is the supercell's average, in Ba5Nb4O15's symmetry, and the atoms lie up to 0.03 Å from its sites. A learned potential took the relaxation's first steps, and DFT finished it."], "on_the_method": {"known_error": "In our tests on 35 oxides of early transition metals to which it gave over 4 eV, HSE06's gap was always wider than the measured one, mostly an edge of absorption, by 1.0 eV on average."}}, "run_times": {"this_property": ["r²SCAN single point, 2 runs (24 atoms): 16 s (36 k-points, spin-polarised) and 17 s (196 k-points) on 4 vCPUs (Intel Xeon 6975P-C).", "r²SCAN relaxation (24 atoms, 36 k-points, 5 steps): 10 s on 4 vCPUs (AMD EPYC 9R45).", "r²SCAN single point with band energies, 2 runs (24 atoms, 36 k-points): 9 s (bands at 46 k-points) and 9 s (bands at 24 k-points) on 16 vCPUs.", "The learned potential PET-MAD, first guess at the structure, which DFT may not use (24 atoms): 16 s on 4 vCPUs (AMD EPYC).", "r²SCAN single point, 3 runs (24 atoms): from 16 s (32 k-points) to 22 s (36 k-points, spin-polarised) on 4 vCPUs (AMD EPYC), summing to 55 s.", "r²SCAN single point (24 atoms, 196 k-points): 9 s on 16 vCPUs (AMD EPYC).", "r²SCAN relaxation, 2 runs: 7 s (24 atoms, 36 k-points, 5 steps) and 62 s (96 atoms, 2×2×2 k-mesh, 7 steps) on 16 vCPUs (AMD EPYC).", "r²SCAN single point with band energies, 2 runs: 11 s (24 atoms, 36 k-points, bands at 46 k-points) and 19 s (96 atoms, 1 k-point, bands at 2 k-points) on 16 vCPUs (AMD EPYC).", "r²SCAN single point with band energies, 3 runs (24 atoms): from 8 s (4 k-points, bands at 2 k-points) to 15 s (36 k-points, bands at 9 k-points) on 4 vCPUs (AMD EPYC), summing to 32 s.", "The learned potential PET-MAD, relaxations of the shaken end members, with the choice of their supercell (96 atoms): 85 s on 4 vCPUs (AMD EPYC).", "HSE06 single point with band energies, 4 runs (24 atoms, bands at 2 k-points): from 35 s to 38 s (both of those: 36 k-points) on 16 vCPUs (AMD EPYC), summing to 2.5 min.", "icet and the learned potential PET-MAD, search for a special quasirandom structure, and its relaxation to start DFT from (96 atoms): 37 s on 4 vCPUs (Intel Xeon).", "r²SCAN+SOC single point with band energies, 2 runs (24 atoms, 4 k-points, bands at 2 k-points): 17 to 18 s each on 4 vCPUs (AMD EPYC).", "r²SCAN+SOC single point with band energies (96 atoms, 1 k-point, bands at 2 k-points): 57 s on 16 vCPUs (AMD EPYC).", "HSE06 single point with unfolded bands (96 atoms, 1 k-point, bands at 2 k-points): 14 min on 16 vCPUs (AMD EPYC).", "Together these used 5.5 vCPU-hours.", "Its runs, timed or not, include those on its pure end members."]}}